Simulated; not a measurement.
{"formula": "Cs4K3Au3O2", "space_group": "Immm", "property": "relaxed structure and formation energy", "method": {"name": "r²SCAN", "program": "our DFT code", "known_error": "On alloys and other crystals with few anions or none in our tests, it missed measured formation enthalpies by 0.05 eV per atom and volumes by 1.5% on average. Its competing phases and elements may have used any of our builds. Put on one zero, their energies agreed within 0.13 meV per atom in nine of ten, but about one magnetic run in fifty ended in another state."}, "notes": ["The values with spin–orbit coupling rest on a further run, with no atom moved. All the others leave it out. In our tests on six compounds, our DFT code and VASP differed by 0.01 eV per atom on average in the coupling's effect on the formation energy.", "The hull is built from a list of measured and predicted phases of these elements, in the same method. Most of those were relaxed by a learned potential and then loosely by DFT, which in a few left the potential's cell as it was.", "In our tests the cohesive energies of 22 transition metals missed by 0.4 eV per atom on average, and a compound carries its elements' errors in proportion.", "A label such as Cs1 counts that element's sites, in the structure's order.", "The formation energy is relative to bcc Cs, bcc K, fcc Au and O₂ molecules.", "Our list of phases has no other structure of this formula, so none was compared.", "In an intermetallic compound, boride, carbide or silicide of a transition metal, the gap in r²SCAN can be too wide as well as too narrow."], "caution": "Some of these results are doubtful; see the notes after them.", "structure": {"cell": {"a": 5.283, "b": 5.781, "c": 28.508}, "sites": [["Cs", "4i", 0, 0, 0.1901], ["Cs", "4j", 0.5, 0, 0.4102], ["K", "2a", 0, 0, 0], ["K", "4j", 0.5, 0, 0.0934], ["Au", "2c", 0.5, 0.5, 0], ["Au", "4i", 0, 0, 0.3218], ["O", "4i", 0, 0, 0.0931]], "relaxed_in": "r²SCAN", "before_relaxation": {"source": "a calculated one from the Alexandria database", "space_group": "Imm2", "cell": {"a": 5.371, "b": 29.086, "c": 5.919}, "sites": [["Cs", "4d", 0, 0.0904, 0], ["Cs", "4d", 0, 0.1893, 0.4992], ["K", "2a", 0, 0, 0.5029], ["K", "4d", 0, 0.4075, 0.0015], ["Au", "2b", 0, 0.5, 0.488], ["Au", "4d", 0, 0.3209, 0.4991], ["O", "4d", 0, 0.0927, 0.4987]]}}, "values": {"formation_energy_eV_per_atom": -0.723, "energy_above_hull_meV_per_atom": 47, "cohesive_energy_eV_per_atom": 2.49, "band_gap_eV": 0.4, "gap_is_direct": false, "least_direct_gap_eV": 0.63, "density_g_per_cm3": 4.85, "volume_Å3_per_atom": 36.28, "magnetic_order": "none", "formation_energy_with_spin_orbit_eV_per_atom": -0.692, "band_gap_with_spin_orbit_eV": 0.37, "least_direct_gap_with_spin_orbit_eV": 0.57, "dimensions_of_bonding": 3, "is_polar": false, "nearest_neighbours_Å": {"K–O": 2.64, "Cs–O": 2.76, "Cs–Au": 3.65}, "neighbours": {"Cs1": "1 O at 2.76 Å, 5 Au (1 at 3.75 and 4 at 3.93 Å) and 2 K at 3.82 Å", "Cs2": "2 O at 2.89 Å (176° apart) and 4 Au (2 at 3.65 and 2 at 3.68 Å)", "K1": "2 O at 2.66 Å (180° apart), 4 K at 3.75 Å, 4 Cs at 3.86 Å and 4 Au at 3.92 Å", "K2": "2 O at 2.64 Å (180° apart), 2 K at 3.75 Å, 4 Au (2 at 3.77 and 2 at 3.93 Å) and 6 Cs (2 at 3.82 and 4 at 3.92 Å)", "Au1": "4 Cs at 3.68 Å and 8 K (4 at 3.92 and 4 at 3.93 Å) [cuboctahedron]", "Au2": "7 Cs (2 at 3.65, 1 at 3.75 and 4 at 3.93 Å) and 2 K at 3.77 Å", "O": "3 K (2 at 2.64 and 1 at 2.66 Å) and 3 Cs (1 at 2.76 and 2 at 2.89 Å) [OK₃Cs₃ octahedron]"}, "lowest_mixture_of_other_formulas": [{"formula": "Cs6Au4O", "space_group": "P4/mnc", "share_of_atoms": 0.611, "formation_energy_eV_per_atom": -0.594, "structure_is_by_analogy": true}, {"formula": "K2O", "space_group": "Fm-3m", "share_of_atoms": 0.333, "formation_energy_eV_per_atom": -1.167, "structure_is_from": "the Materials Project"}, {"formula": "KAu", "space_group": "Cmcm", "share_of_atoms": 0.056, "formation_energy_eV_per_atom": -0.336, "structure_is_from": "Alexandria"}], "energy_above_that_mixture_meV_per_atom": 47}, "notes_on_the_results": {"notes": ["DFT reaches this structure both by itself and after a learned potential has taken the relaxation's first steps. No distortion of lower symmetry was looked for, except any that an order of spins or orbitals brings, so the crystal may be unstable against one.", "With a gap as narrow as this crystal's, r²SCAN can put the wrong valley lowest, as it does in Ge.", "The crystal's relaxation began in space group Imm2 with 12 atoms in the primitive cell, and ended within 0.03 Å of the higher symmetry of space group Immm.", "No moments survive from a start with parallel spins.", "The band gap is indirect, from Γ to the zone-boundary point k = (0, 0.5, 0.5). The least direct gap lies at the zone-boundary point k = (0.5, 0, 0.5). Here k is in the reciprocal axes of the conventional cell."]}, "run_times": {"relaxation_and_ground_state": ["The learned potential PET-MAD, first guess at the structure, which DFT may not use (12 atoms): 14 s on 4 vCPUs (AMD EPYC).", "Our DFT code, r²SCAN single point, 3 runs (12 atoms, 25 k-points): from 18 s to 32 s (spin-polarised) on 4 vCPUs (Intel Xeon), summing to 80 s.", "Our DFT code, r²SCAN single point, 2 runs (12 atoms, 192 k-points): 18 to 23 s each on 16 vCPUs (Intel Xeon).", "Our DFT code, r²SCAN relaxation, 2 runs (12 atoms): 14 s (96 k-points, 2 steps) and 30 s (49 k-points, 10 steps) on 16 vCPUs (Intel Xeon).", "Our DFT code, r²SCAN relaxation (12 atoms, 25 k-points, 5 steps): 39 s on 4 vCPUs (Intel Xeon).", "Our DFT code, r²SCAN single point with band energies (12 atoms, 64 k-points, bands at 69 k-points): 27 s on 16 vCPUs (Intel Xeon).", "Our DFT code, r²SCAN single point with band energies (12 atoms, 64 k-points, bands at 27 k-points): 56 s on 4 vCPUs (Intel Xeon).", "Our DFT code, r²SCAN+SOC single point with band energies (12 atoms, 25 k-points, bands at 9 k-points): 26 s on 16 vCPUs (Intel Xeon).", "Together these used 49 vCPU-minutes."]}}